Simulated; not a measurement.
{"formula": "Ce3Tl", "space_group": "Pm-3m", "property": "relaxed structure and formation energy", "method": {"name": "r²SCAN", "program": "our DFT code", "known_error": "On alloys and other crystals with few anions or none in our tests, it missed measured formation enthalpies by 0.05 eV per atom and volumes by 1.5% on average. Its competing phases and elements may have used any of our builds."}, "notes": ["The values with spin–orbit coupling rest on a further run, with no atom moved and the spins started along c. All the others leave it out. In our tests on six compounds, our DFT code and VASP differed by 0.01 eV per atom on average in the coupling's effect on the formation energy.", "Without spin–orbit coupling, which lowers free atoms of Tl, Pb, Bi and Po, the cohesive energy is too high.", "The states at the Fermi level are averaged over about 0.1 eV.", "The formation energy is relative to fcc Ce and hcp Tl.", "r²SCAN leaves the 4f electron of trivalent Ce at the Fermi level, which can make an insulator a metal. A partly filled 4f shell has several states in r²SCAN, and a calculation can end in one that is up to 0.1 eV per atom above the lowest.", "r²SCAN can give a metal moments that are too large, or that the real one lacks, and can choose the wrong order.", "The moment on Ce is the spin alone, without the orbital moment, which opposes the spin and is usually larger."], "caution": "Some of these results are doubtful; see the notes after them.", "values": {"formation_energy_eV_per_atom": -0.267, "energy_above_hull_meV_per_atom": 0, "cohesive_energy_eV_per_atom": 3.77, "band_gap_eV": 0.0, "states_at_fermi_level_per_eV_per_atom": 1.91, "unenhanced_sommerfeld_coefficient_mJ_per_K2_per_mol_of_atoms": 4.5, "density_g_per_cm3": 8.79, "volume_Å3_per_atom": 29.52, "magnetic_order": "ferromagnetic", "kind_of_order_is_decided_in_this_method": false, "net_moment_μB_per_formula_unit": 4.93, "formation_energy_with_spin_orbit_eV_per_atom": -0.292, "band_gap_with_spin_orbit_eV": 0.0, "states_at_fermi_level_with_spin_orbit_per_eV_per_atom": 1.88, "dimensions_of_bonding": 3, "is_polar": false, "nearest_neighbours_Å": {"Ce–Ce": 3.47, "Ce–Tl": 3.47}, "neighbours": {"Ce": "8 Ce at 3.47 Å and 4 Tl at 3.47 Å [cuboctahedron]", "Tl": "12 Ce at 3.47 Å [cuboctahedron]"}, "lowest_mixture_of_other_formulas": [{"formula": "Ce2Tl", "space_group": "P6_3/mmc", "share_of_atoms": 0.75, "formation_energy_eV_per_atom": -0.348, "structure_is_by_analogy": true}, {"formula": "Ce", "share_of_atoms": 0.25}], "energy_above_that_mixture_meV_per_atom": -6}, "measured": ["Measured at an unlisted temperature: a = 5.011 Å (Monatshefte für Chemie 95, 1040, 1964; COD 1524611). The relaxed volume is 6.2% smaller.", "Measured: volume 31.46 Å³/atom (diffraction)."], "structure": {"cell": {"a": 4.906}, "sites": [["Ce", "3c", 0, 0.5, 0.5], ["Tl", "1a", 0, 0, 0]], "relaxed_in": "r²SCAN", "before_relaxation": {"source": "a measured one from the Crystallography Open Database", "space_group": "Pm-3m", "cell": {"a": 5.011}, "sites": [["Ce", "3c", 0, 0.5, 0.5], ["Tl", "1a", 0, 0, 0]]}}, "notes_on_the_results": {"notes": ["DFT reaches this structure both by itself and after a learned potential has taken the relaxation's first steps. No distortion of lower symmetry was looked for, except any that an order of spins or orbitals brings, so the crystal may be unstable against one.", "The hull is built from a list of measured and predicted phases of these elements, in the same method. Most of those were relaxed by a learned potential and then loosely by DFT, which in a few left the potential's cell as it was. Where a further search of such a phase's structure and magnetic order ended lower and lowers the hull, that result counts.", "Its volume ends 6% smaller than in the measured structure from which it began, which is beyond the usual error.", "Another structure of this formula, one from our own calculations in space group R-3m, lies 100 meV per atom above the crystal.", "The relaxed crystal is itself among the listed phases, one from the Materials Project, and the Materials Project or the COD lists a sample in its space group.", "The magnetic order is undecided, since the states that were compared may fill their orbitals differently."]}, "run_times": {"relaxation_and_ground_state": ["Our DFT code, r²SCAN single point, 10 runs: from 6 s (4 atoms, 5×5×5 k-mesh, spin-polarised) to 5.3 min (8 atoms, 384 k-points, spin-polarised) on 4 vCPUs (AMD EPYC), summing to 10 min.", "Our DFT code, r²SCAN single point, 2 runs (16 atoms, spin-polarised): 69 s (196 k-points) and 1.9 min (108 k-points, light settings) on 16 vCPUs (AMD EPYC).", "Our DFT code, r²SCAN relaxation, 2 runs (4 atoms, spin-polarised): 21 s (108 k-points, 3 steps) and 58 s (500 k-points, 5 steps) on 4 vCPUs (AMD EPYC).", "Our DFT code, r²SCAN relaxation, 3 runs (spin-polarised): from 33 s (4 atoms, 2,048 k-points, 3 steps) to 2.1 min (16 atoms, 108 k-points, 4 steps) on 16 vCPUs (AMD EPYC), summing to 4.5 min.", "Our DFT code, r²SCAN single point with band energies (4 atoms, 2,048 k-points, bands at 85 k-points, spin-polarised): 53 s on 4 vCPUs (AMD EPYC).", "Our DFT code, r²SCAN single point with density of states (4 atoms, 1,372 k-points, spin-polarised): 45 s on 4 vCPUs (AMD EPYC).", "Our DFT code, r²SCAN+SOC single point with density of states (4 atoms, 1,372 k-points): 3.1 min on 16 vCPUs (AMD EPYC).", "Together these used 3.7 vCPU-hours."]}}